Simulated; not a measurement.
{"formula": "GaF3", "space_group": "R-3c", "property": "the gap in a hybrid made for molecules, with unscreened exchange at long range", "method": {"name": "a long-range corrected hybrid, starting from the crystal as relaxed in r²SCAN", "program": "dft", "settings": {"hybrid": "CAM-B3LYP"}, "run_in": "CAM-B3LYP", "as_run": ["The DFT code calculated the crystal as relaxed in r²SCAN, with no atom moved, in CAM-B3LYP, which has 19% exact exchange at short range and 65% at long range, with parameters fitted to molecules."], "in_general": "CAM-B3LYP (Yanai et al., 2004) and LC-ωPBE (Vydrov and Scuseria, 2006) lack a crystal's screening. Spin–orbit coupling and zero-point motion are left out. Allowing for those, in our tests CAM-B3LYP's gaps were 1 to 3 eV too wide in semiconductors and main-group oxides, and LC-ωPBE's 4 to 5, reaching 5 and 7 with partly filled d shells. CAM-B3LYP was within about 1 eV in alkali halides and alkaline-earth fluorides. The DFT code gives the levels and the moments. Our own scripts find the band edges, taking levels between the k-mesh's points from a like hybrid of shorter range."}, "notes": ["The DFT code calculated the crystal as relaxed in r²SCAN, with no atom moved, in CAM-B3LYP, which has 19% exact exchange at short range and 65% at long range, with parameters fitted to molecules."], "values": {"band_gap_by_CAM-B3LYP_in_eV": 11.04}, "structure": {"cell": {"a": 4.937, "c": 13.103}, "sites": [["Ga", "6b", 0, 0, 0], ["F", "18e", 0.3807, 0, 0.25]], "relaxed_in": "r²SCAN", "starting_structure": "a measured one from the Crystallography Open Database"}, "notes_on_the_results": {"notes": ["Band gap (CAM-B3LYP): 11.04 eV, indirect, from the zone-boundary point k = (0, 0.5, 1) to Γ. The least direct gap is 11.08 eV, at Γ. r²SCAN's own gap is 6.22 eV, from a point near k = (0.11, 0.11, 0) to Γ, and its least direct gap is 6.24 eV. Here k is in the reciprocal axes of the conventional cell."]}, "run_times": {"this_calculation": ["CAM-B3LYP single point (8 atoms, 4×4×4 k-mesh): 5 s on 16 vCPUs (AMD EPYC).", "The DFT code, double-range-separated hybrid single point with band energies (8 atoms, 4×4×4 k-mesh, bands at 2 k-points): 13 s on 16 vCPUs (Intel Xeon).", "Together these used 4.8 vCPU-minutes."]}}